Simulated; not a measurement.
{"formula": "Na3CeSn2Se6", "space_group": "C2/m", "property": "Bader charges", "method": {"name": "r²SCAN+rVV10, with Bader's analysis of the density", "program": "our DFT code", "known_error": "In our tests on over 100 crystals, our DFT code's and VASP's mean charges of an element differed by 0.01 e in the median, and by about 0.3 e at most, in perchlorates, where our DFT code's match a calculation with all the electrons."}, "notes": ["A Bader charge is not an oxidation state: in a salt it's usually smaller, and in an alloy it also counts how the atoms share the space.", "Our own script averages the atoms' charges, and gives any maximum of the density on a bond between two like atoms of a non-metal or metalloid to those atoms.", "Electrons between the atoms, as in an electride, count as an atom's unless the density has a maximum there.", "The values leave out spin–orbit coupling.", "The remaining notes are on the crystal's structure and ground state.", "r²SCAN leaves the 4f electron of trivalent Ce at the Fermi level, which can make an insulator a metal. A partly filled 4f shell has several states in r²SCAN, and a calculation can end in one that is up to 0.1 eV per atom above the lowest."], "caution": "The crystal's structure or ground state is in some doubt; see the notes after the results.", "structure": {"cell": {"a": 7.222, "b": 12.494, "c": 7.251, "beta": 109.33}, "sites": [["Na", "2a", 0, 0, 0], ["Na", "4g", 0, 0.3288, 0], ["Ce", "2d", 0, 0.5, 0.5], ["Sn", "4h", 0, 0.1658, 0.5], ["Se", "4i", 0.248, 0, 0.7354], ["Se", "8j", 0.2431, 0.3346, 0.7338]], "relaxed_in": "r²SCAN+rVV10", "starting_structure": "a calculated one from the Alexandria database"}, "values": {"mean_charges_e": {"Na": 0.85, "Ce": 1.83, "Sn": 1.08, "Se": -1.09}, "mean_basin_volumes_Å3": {"Na": 9.7, "Ce": 19.8, "Sn": 21.1, "Se": 36.3}}, "ground_state": {"method": "r²SCAN+rVV10", "program": "our DFT code", "energy_above_hull_meV_per_atom": 41, "magnetic_order": "antiferromagnetic"}, "notes_on_the_results": {"notes": ["The remaining notes are on the crystal's structure and ground state.", "Only some starts reach its moments, and DFT often gives such a metal moments that the real one lacks, so this one's may not be real."]}, "run_times": {"this_property": ["Our DFT code, r²SCAN+rVV10 single point with Bader charges (24 atoms, 144 k-points, spin-polarised): 2.3 min on 32 vCPUs (Intel Xeon)."]}}